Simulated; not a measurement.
{"formula": "Th2Se5", "space_group": "Pbcn", "property": "relaxed structure and ground state", "method": {"name": "LAK", "program": "VASP 6.6.1", "in_general": "The crystal is relaxed with density functional theory in VASP, a plane-wave PAW code, using LAK, a meta-GGA functional, with spin. DFT starts from a learned potential's guess (PET-MAD or PET-OMat) where that lies near the starting structure, and from the starting structure too where the guess goes far. A few collinear magnetic orders are tried wherever a moment survives, and the relaxation keeps the starting symmetry unless such an order lowers it. All this is at 0 K, for perfectly ordered crystals, without zero-point energy, spin–orbit coupling, a Hubbard U or long-range dispersion forces. VASP gives the energies, forces and stresses, and our own optimiser moves the atoms and the cell, with the stress corrected for the finite cutoff."}, "notes": ["Thorium has no stable isotope, so this crystal is radioactive."], "structure": {"cell": {"a": 8.145, "b": 10.848, "c": 8.179}, "sites": [["Th", "8d", 0.2645, 0.148, -0.0166], ["Se", "4c", 0, 0.7487, 0.25], ["Se", "8d", 0.1074, 0.1017, 0.3577], ["Se", "8d", 0.1343, 0.3926, 0.1143]], "relaxed_in": "LAK", "starting_structure": "a measured one from the Crystallography Open Database", "before_relaxation": {"space_group": "Pbcn", "cell": {"a": 7.922, "b": 10.715, "c": 7.938}, "sites": [["Th", "8d", 0.245, 0.147, 0.007], ["Se", "4c", 0, 0.755, 0.25], ["Se", "8d", 0.1, 0.112, 0.372], ["Se", "8d", 0.14, 0.4, 0.129]]}}, "values": {"volume_Å3_per_atom": 25.81, "density_g_per_cm3": 7.89, "formation_energy_eV_per_atom": -1.701, "band_gap_eV": 1.37, "least_direct_gap_eV": 1.39, "magnetic_order": "none"}, "measured": ["Measured at an unlisted temperature: a = 7.922 Å, b = 10.715 Å and c = 7.938 Å (Zeitschrift für Kristallographie 214, 341, 1999; COD 8103517). The relaxed volume is 7.2% larger. In the measured cell, the relaxed fractional coordinates put every atom within 0.25 Å of its measured place. One Th atom's nearest neighbours in the measured crystal include Se at 2.92 Å, and in the relaxed one those two lie 3.33 Å apart."], "notes_on_the_results": {"notes": ["Relaxed Th₂Se₅: space group Pbcn, 28 atoms in the primitive cell, 25.81 Å³ per atom, 7.89 g/cm³", "Neighbours: Th has 10 Se at 3.05 to 3.36 Å. Se1 has 4 Th (2 at 3.09 and 2 at 3.10 Å). Se2 has 2 Se at 2.48 and 2.97 Å and 4 Th at 3.09 to 3.36 Å. Se3 has 2 Se at 2.97 and 3.12 Å and 4 Th at 3.05 to 3.16 Å.", "DFT ends in this structure both from the starting structure and from a learned potential's guess.", "Formation energy: −1.701 eV per atom, from fcc Th (space group Fm-3m) and trigonal Se (space group P3_121).", "Magnetism: no moments survive from a start with parallel spins.", "Band gap (LAK): 1.37 eV, indirect, from a point near k = (0.43, 0.49, 0.08) to the zone-boundary point k = (0.5, 0, 0). At their nearest, the two edges' k-points lie 0.30 Å⁻¹ apart. The least direct gap is 1.39 eV, at the zone-boundary point k = (0.5, 0, 0). Here k is in the reciprocal axes of the conventional cell."]}, "run_times": {"this_calculation": ["The learned potential PET-MAD, first guess at the structure, which DFT may not use (28 atoms): 11 s on 4 vCPUs (Intel Xeon).", "VASP, LAK single point, 2 runs (28 atoms, 8 k-points, spin-polarised, light settings): 12 to 13 min each on 4 vCPUs (Intel Xeon).", "VASP, LAK single point (28 atoms, 36 k-points): 6.0 min on 16 vCPUs (AMD EPYC).", "The learned potential PET-OMat, finite-difference Hessian to precondition DFT's relaxation, 2 runs (28 atoms): 9 to 10 s each on 4 vCPUs (AMD EPYC).", "VASP, LAK relaxation, 2 runs (28 atoms): 13 min (3×3×3 k-mesh, 5 steps) and 15 min (8 k-points, 7 steps) on 16 vCPUs.", "VASP, LAK single point with band energies (28 atoms, 3×3×3 k-mesh, bands at 229 k-points): 2.9 h on 16 vCPUs (AMD EPYC).", "Together these used 57 vCPU-hours."]}}